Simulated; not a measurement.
{"formula": "Tl3Pu3TiS8", "space_group": "R-3m", "property": "refractive index and optical absorption", "method": {"name": "r²SCAN+rVV10 by independent particles, moved to HSE06's gap, without excitons, local fields, phonons or spin–orbit coupling", "program": "dft", "known_error": "In our test on PbTe, whose gap spin–orbit coupling nearly closes, this method falsely made it a solar cell of 28% efficiency."}, "notes": ["Spin–orbit coupling, which is left out, splits a partly filled f shell, and may change the gap and this spectrum markedly.", "The onsets share the error of HSE06's gap. We have no test on such magnets, and in our tests on four magnetic dioxides of actinides HSE06 missed the measured gap by 0.3 eV on average.", "The remaining notes are on the crystal's structure and ground state.", "A partly filled 5f shell has several states in r²SCAN, and a calculation can end in one that is up to 0.1 eV per atom above the lowest, with another gap and another ranking of the magnetic orders.", "r²SCAN puts the filled 5f levels of plutonium too high and the empty ones too low, so the real gap may be much wider than r²SCAN's.", "With spin–orbit coupling a gap in r²SCAN+rVV10 is usually too narrow, so it needn't be nearer the real one than the gap without.", "r²SCAN+rVV10 can choose the wrong magnetic order, or give one to a crystal that really has none."], "caution": "Some of these results are doubtful; see the notes after them.", "structure": {"cell": {"a": 7.928, "c": 22.257}, "sites": [["Tl", "9d", 0.5, 0, 0.5], ["Pu", "9e", 0.5, 0, 0], ["Ti", "3a", 0, 0, 0], ["S", "6c", 0, 0, 0.2649], ["S", "18h", 0.1504, 0.8496, 0.0628]], "relaxed_in": "r²SCAN+rVV10", "starting_structure": "a calculated one from the Alexandria database"}, "values": {"refractive_index_at_long_wavelengths": 2.86, "electronic_permittivity": 8.18, "refractive_index_at_589_nm": 3.19, "refractive_index_at_589_nm_by_polarisation": {"across c": 3.34, "along c": 2.89}, "birefringence_at_long_wavelengths": 0.384, "birefringence_at_589_nm": 0.449, "abbe_number": null, "onset_of_direct_absorption_at_1_per_μm_eV": 1.38, "onset_above_band_gap_eV": 0.04, "onset_of_direct_absorption_at_10_per_μm_eV": 1.65, "direct_absorption_at_589_nm_per_μm": 12, "efficiency_of_an_ideal_solar_cell_0.5_μm_thick_by_direct_absorption_percent": 32.6}, "ground_state": {"method": "r²SCAN+rVV10", "program": "dft", "energy_above_hull_meV_per_atom": 41, "magnetic_order": "antiferromagnetic"}, "notes_on_the_results": {"notes": ["Spin–orbit coupling takes much of r²SCAN+rVV10's gap, so this spectrum, which lacks it, may be far from the real one.", "Every transition is moved up by 1.14 eV, which makes the least direct gap 1.34 eV, as in HSE06. That is also its band gap.", "The transition across r²SCAN+rVV10's least direct gap is forbidden or nearly so: its Kane energy 2|p|²/m is under 0.01 eV. The first transition at that point whose mean Kane energy is 1 eV or more lies 1.95 eV higher.", "Some polarisation reaches 1 per μm at 1.38 eV, and at 1.95 eV all of them do, a spread of 0.58 eV. By axis, it is first reached at 1.38 eV across c and 1.95 eV along c.", "Up to 8 eV, the mean ε₂, smoothed by 0.1 eV, has peaks of 4.3 at 1.7 eV, 4.3 at 2.2 eV, 5.6 at 3.7 eV and 9.5 at 5.8 eV.", "Light of 589 nm lies above the direct gap, so the index there is the real part of a complex one, which we haven't tested and which can change fast with the wavelength. The mean index doesn't rise from 656 nm to 486, where it is 2.89 and 2.80, so it has no Abbe number.", "Sunlight (AM1.5G) offers 34.9 mA/cm² above the band gap of 1.34 eV, of which a film 500 nm thick on a mirror, with no reflection at its front, absorbs 33.7. With only the radiative loss of a perfect absorber with that gap, a film's efficiency would be 32.6%. That is as uncertain as the absorption near the edge.", "The shift exceeds the gap that it corrects, so the strength of the absorption near the edge is uncertain. Where that absorption is strong, the index is uncertain too, even at long wavelengths. In a magnet one shift for all transitions is crude, and those within an ion's own shell, which colour many such crystals, are missing. With Tl and Pu, spin–orbit coupling could lower the edge by anything from almost nothing to about 1.2 eV, and no value from this spectrum is corrected for that. If p, d or f levels of Tl and Pu form a band edge, spin–orbit coupling mixes them, which can brighten a weak or forbidden transition, though not one that parity forbids, and can shrink the spread between polarisations. r²SCAN+rVV10 misplaces the f levels of Pu, so the transitions from or to them are unreliable.", "The remaining notes are on the crystal's structure and ground state.", "The ground state's moments on plutonium are the spins alone, without the orbital moments that spin–orbit coupling brings. The real moments on plutonium, and their order, may be quite different, or they may vanish."]}, "run_times": {"this_property": ["HSE06 single point with band energies, 2 runs (30 atoms, 16 k-points, bands at 2 k-points, spin-polarised): 14 to 15 min each on 32 vCPUs (Intel Xeon).", "PBEsol+U single point, 2 runs (30 atoms, 4 k-points, spin-polarised): 27 to 92 s each on 4 vCPUs (Intel Xeon).", "PBEsol+U search for the lowest filling of the orbitals (30 atoms, 4 k-points, spin-polarised, light settings): 5.5 min on 4 vCPUs (Intel Xeon).", "r²SCAN+rVV10 single point with independent-particle optics, 2 runs (30 atoms, 200 k-points, spin-polarised): 5.6 min (1 k-point for the optics, 120 empty bands) and 60 min (226 empty bands, k·p interpolation between the k-points) on 16 vCPUs.", "Together these used 33 vCPU-hours."]}}